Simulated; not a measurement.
{"formula": "BaCaZnP2", "space_group": "Cmc2_1", "property": "Raman spectrum", "method": {"name": "harmonic modes at Γ, from force constants by displacements in r²SCAN+rVV10, and Born charges and Raman tensors by perturbation theory in r²SCAN, with Placzek's formula for a powder's areas at 532 nm and 300 K, off resonance", "program": "Our DFT code, with our own scripts for the modes, their symmetries and their areas", "known_error": "In our tests on 40 insulators, half of 110 measured Raman lines were met within 1.4%, and nine in ten within 7%; the line of largest area was the one that is measured strongest in 8 of 10 crystals (whose spectra we took from memory), and no efficiency was set against a measured one."}, "notes": ["Strongest means of largest area. Widths aren't calculated, and a narrow line may stand taller.", "Only a few kinds of bond are examined in naming a mode's motion, so it may also stretch others.", "Stability away from Γ wasn't calculated."], "caution": "Some of these results are doubtful; see the notes after them.", "structure": {"cell": {"a": 4.205, "b": 16.826, "c": 6.932}, "sites": [["Ba", "4a", 0, 0.2021, 0], ["Ca", "4a", 0, 0.0251, 0.2988], ["Zn", "4a", 0, 0.4114, 0.1404], ["P", "4a", 0, 0.1563, 0.5543], ["P", "4a", 0, 0.446, 0.5078]], "relaxed_in": "r²SCAN+rVV10", "starting_structure": "a calculated one from the Open Quantum Materials Database"}, "values": {"lines_allowed_by_symmetry": 27, "strongest_line_cm-1": 295, "strongest_line_percent_of_area": 12, "strongest_line_efficiency_1e-9_per_cm_per_sr": 570, "total_efficiency_1e-9_per_cm_per_sr": 4700, "lines": [{"frequency_cm-1": 69, "symmetry": "A2", "area_percent_of_strongest": 90, "kinetic_energy_and_motion": "Ba 95%"}, {"frequency_cm-1": 71, "symmetry": "A1", "area_percent_of_strongest": 31, "kinetic_energy_and_motion": "Ba 59%, Zn 31%"}, {"frequency_cm-1": 84, "symmetry": "B1", "area_percent_of_strongest": 9, "kinetic_energy_and_motion": "Ba 53%, Zn 22%, Ca 17%"}, {"frequency_cm-1": 86, "symmetry": "B2", "area_percent_of_strongest": 3, "kinetic_energy_and_motion": "Ba 56%, Zn 35%"}, {"frequency_cm-1": 88, "symmetry": "A1", "area_percent_of_strongest": 33, "kinetic_energy_and_motion": "Ba 66%, Zn 24%"}, {"frequency_cm-1": 104, "symmetry": "B2", "area_percent_of_strongest": 14, "kinetic_energy_and_motion": "Zn 57%, Ba 40%"}, {"frequency_cm-1": 117, "symmetry": "A2", "area_percent_of_strongest": 76, "kinetic_energy_and_motion": "Zn 77%, P 16%"}, {"frequency_cm-1": 118, "symmetry": "A1", "area_percent_of_strongest": 86, "kinetic_energy_and_motion": "Zn 48%, Ca 24%, P 17%"}, {"frequency_cm-1": 132, "symmetry": "B2", "area_percent_of_strongest": 10, "kinetic_energy_and_motion": "Ba 47%, Zn 37%, P 16%"}, {"frequency_cm-1": 136, "symmetry": "A1", "area_percent_of_strongest": 36, "kinetic_energy_and_motion": "Ca 43%, Zn 33%, P 18%"}, {"frequency_cm-1": 157, "symmetry": "B1", "area_percent_of_strongest": 6, "kinetic_energy_and_motion": "Zn 37%, Ca 32%, P 31%"}, {"frequency_cm-1": 158, "symmetry": "A1", "area_percent_of_strongest": 11, "kinetic_energy_and_motion": "Ca 37%, P 29%, Zn 24%"}, {"frequency_cm-1": 168, "symmetry": "B2", "area_percent_of_strongest": 9, "kinetic_energy_and_motion": "Ca 48%, P 30%"}, {"frequency_cm-1": 184, "symmetry": "A2", "area_percent_of_strongest": 2, "kinetic_energy_and_motion": "Ca 89%"}, {"frequency_cm-1": 209, "symmetry": "B2", "area_percent_of_strongest": 21, "kinetic_energy_and_motion": "P 65%, Zn 29%; stretches Zn–P"}, {"frequency_cm-1": 214, "symmetry": "A1", "area_percent_of_strongest": 76, "kinetic_energy_and_motion": "P 75%, Ca 16%"}, {"frequency_cm-1": 231, "symmetry": "A2", "area_percent_of_strongest": 56, "kinetic_energy_and_motion": "P 94%"}, {"frequency_cm-1": 241, "symmetry": "A1", "area_percent_of_strongest": 37, "kinetic_energy_and_motion": "P 78%; stretches Zn–P"}, {"frequency_cm-1": 245, "symmetry": "A1", "area_percent_of_strongest": 61, "kinetic_energy_and_motion": "P 67%, Ca 33%"}, {"frequency_cm-1": 247, "symmetry": "B2", "area_percent_of_strongest": 10, "kinetic_energy_and_motion": "Ca 54%, P 43%"}, {"frequency_cm-1": 250, "symmetry": "B1", "area_percent_of_strongest": 7, "kinetic_energy_and_motion": "P 75%; stretches Zn–P"}, {"frequency_cm-1": 256, "symmetry": "A2", "area_percent_of_strongest": 1, "kinetic_energy_and_motion": "P 77%, Zn 20%; stretches Zn–P"}, {"frequency_cm-1": 260, "symmetry": "B2", "area_percent_of_strongest": 4, "kinetic_energy_and_motion": "P 63%, Ca 34%"}, {"frequency_cm-1": 267, "symmetry": "B1", "area_percent_of_strongest": 13, "kinetic_energy_and_motion": "P 65%, Ca 29%"}, {"frequency_cm-1": 271, "symmetry": "B2", "area_percent_of_strongest": 23, "kinetic_energy_and_motion": "P 94%; stretches Zn–P"}, {"frequency_cm-1": 286, "symmetry": "B2", "area_percent_of_strongest": 5, "kinetic_energy_and_motion": "P 58%, Ca 39%"}, {"frequency_cm-1": 295, "symmetry": "A1", "area_percent_of_strongest": 100, "kinetic_energy_and_motion": "P 83%"}], "optical_modes_by_where_symmetry_allows_them": {"Raman": "5A2", "Raman and infrared": "9A1 + 4B1 + 9B2"}, "mean_electronic_permittivity": 8.85}, "ground_state": {"method": "r²SCAN+rVV10", "program": "our DFT code", "energy_above_hull_meV_per_atom": 0, "magnetic_order": "none"}, "repeats": [{"of": "the Raman spectrum", "report": ["The force constants were calculated again, by displacements in VASP with r²SCAN+rVV10, on the first calculation's structure, with no atom relaxed again. The highest mode lies at 294 cm⁻¹. The line at 295 cm⁻¹ moves to 294. The strengths weren't repeated, so the choice of the strongest line is the first calculation's. They would be compared in PBEsol, whose gap here is under the 1 eV that VASP's permittivity needs to settle.", "A value that rests on strengths which weren't repeated (here the scattering efficiency of the strongest Raman line above 50 cm⁻¹; the scattering efficiency of all the Raman lines above 50 cm⁻¹, longitudinal ones aside; the share of the strongest Raman line in the spectrum's area) isn't checked by this."], "run_times": {"this_calculation": ["Our DFT code, PBEsol DFPT Raman tensors and χ⁽²⁾ with their ground state (10 atoms, 48 k-points, 384-point k-mesh for the density and further k-points of its own for the field's response): 11 min on 16 vCPUs (AMD EPYC)."]}}], "notes_on_the_results": {"notes": ["The line at 69 cm⁻¹ is 90% as strong as the strongest, so a small error could make them change places.", "In the vibration at 295 cm⁻¹, with the largest move of an atom taken as 0.1 Å, the first-order changes of length include −0.03 to +0.05 Å for Zn–P (2.46 to 2.61 Å long, and changing most at 2.46), 0.00 to +0.13 Å for Ca–P (2.83 to 2.95 Å long, and changing most at 2.83) and −0.07 to −0.04 Å for Ba–P (3.18 to 3.26 Å long, and changing most at 3.20).", "For the three strongest lines, the sites with at least 15% of the kinetic energy are: P1 (68%) and P2 (15%) in the A1 line at 295 cm⁻¹; Ba (95%) in the A2 line at 69 cm⁻¹; Zn (48%) and Ca (24%) in the A1 line at 118 cm⁻¹. An element's sites are numbered in the structure's order.", "With a least direct gap of only 0.97 eV in r²SCAN+rVV10, the Raman strengths are rough, and in our test a gap of 1.2 eV gave ZnO the wrong strongest line. They grow fast as a gap narrows, so any error in the gap shows in them, and a laser of 2.33 eV that is near the real gap, or above it, gives other strengths, by resonance.", "Polar modes are given at their transverse frequencies, with only the Raman area that is scattered within about 15 cm⁻¹ of those. Their longitudinal and oblique waves scatter at other frequencies, up to 323 cm⁻¹, and are left out of the lines, the total and the shares.", "The remaining notes are on the crystal's structure and ground state.", "At its size, the gap in r²SCAN+rVV10 is typically 20 to 40% too narrow, by our tests, and can be under half the real one."]}, "run_times": {"this_property": ["Our DFT code, r²SCAN+rVV10 finite-difference Γ-point phonons with their ground state (10 atoms, 135 k-points): 89 s on 16 vCPUs (AMD EPYC).", "Our DFT code, r²SCAN DFPT permittivity and Born charges with their ground state (10 atoms, 135 k-points, further k-points of its own for the field's response): 64 s on 16 vCPUs (AMD EPYC).", "Our DFT code, r²SCAN DFPT Raman tensors and χ⁽²⁾ with their ground state (10 atoms, 48 k-points, 384-point k-mesh for the density and further k-points of its own for the field's response): 9.1 min on 16 vCPUs (Intel Xeon).", "Together these used 3.1 vCPU-hours."]}}